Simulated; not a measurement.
{"property": "formation energy and charge levels of a defect in a 2D semiconductor or insulator", "host": "monolayer MoS₂ (2H)", "formula": "MoS2", "defect": "N on a site of S beside a vacancy on a site of S across the layer", "symbol": "N_S–v_S(across)", "series": ["Atoms on a site of S, beside a vacancy on a site of S across the layer, in monolayer MoS₂, with what is put in changing", "Monolayers with N on the site of an anion beside a vacancy on the site of an anion across the layer, with the host changing"], "method": "Plane-wave PAW DFT in our DFT code, on a free-standing monolayer that repeats only in its plane, with no symmetry and no vibrations. r²SCAN+rVV10 made 72 rough relaxations in a cell of 48 sites at one k-point, from different sites, remade bonds, random moves and net spins, and from the lowest neutral shapes among 120 relaxations in the learned potential PET-MAD and in another. r²SCAN+rVV10 relaxed the lowest few at each charge in the main cell of 108 sites at Γ, and HSE06, which has no dispersion here, relaxed the lowest few of those, and each charge's shape at the next. r²SCAN+rVV10 also tried HSE06's lowest. rev-vdW-DF2 relaxed only r²SCAN+rVV10's lowest, or failing that HSE06's. Each of these three functionals has its own lattice, which is held. Forces were brought under 0.025 eV/Å. The charges from −2 to +2 were tried. The screened hybrid is a single point on HSE06's structure. It is r²SCAN with a share of exact exchange that follows the sheet's calculated screening, from 6% at short range to 100% at long range. Spin–orbit coupling is only in the values that name it, which are single points with any moment along the normal. Each listed charge's lowest state in the main cell was tested by our DFT code's search for lower electronic states. A charged cell is corrected to a lone defect by our own form of the dielectric-slab correction (after Komsa and others, Phys. Rev. X 4, 031044), with r²SCAN+rVV10's static polarisabilities and the far atoms' potentials.", "lab_check_and_known_error": "This kind missed its lab check for levels, sites and ionisation energies, and passed it for the type of doping. The levels were measured by tunnelling in Mo and W dichalcogenides on substrates, while these sheets are free, and are themselves uncertain by 0.1 to 0.35 eV. With spin–orbit shifts added, HSE06's one-electron levels missed 21 measured depths by 0.30 eV on average (14% of the gap, against a mark of 10%), mostly by being shallower, and ordered 87% of clearly different pairs rightly. Its charge transition levels missed 12 by 0.29 eV (15%), the screened hybrid's by 0.27 (14%), and both ordered only 55% rightly. HSE06 had the measured type of doping in 24 of 26 cases, and the site, shape or spin in 10 of 14, some of them measured on thicker crystals, and two hosts' ionisation energies missed by 3% on average. Before doubtful measurements were set aside those were 25 of 29, 10 of 15 and, for three hosts, 6%. No formation energy was checked against a measurement. In r²SCAN+rVV10, and mostly in Mo and W dichalcogenides, a cell about twice as large moved formation energies and levels by 0.02 eV on average (under 1% of the mean energy or gap), though a shallow carrier's can move by 0.2. In that functional VASP repeated 49 formation energies to 0.02 eV on average (0.7% of their mean size), and 99 levels to under 0.01 eV (0.3% of the gap). In 59 cases from across this kind, a search with three times the starts found an HSE06 state that was over 0.1 eV lower (4% of a typical gap) at 10 of 195 charges, by up to 0.85 eV, though at none in a Mo or W dichalcogenide.", "definitions": "A defect counts as named while its guests stay near their sites and no other atom leaves its own by most of a bond. Other defects of the same atoms, such as swaps, weren't searched in full. Charge transition levels are thermodynamic, between the lowest shapes and spins found at each charge, and include the weakly screened energy of charging a sheet in vacuum. Of the band gaps, only the screened hybrid's and G₀W₀'s have that energy too, so a level just beyond another method's edge (a negative depth) can be inside a free sheet's gap. The screened hybrid's depths can be a few tenths of an eV too large, as its gap is mostly wider than G₀W₀'s and lacks spin–orbit coupling. A substrate or a dielectric would narrow the gap, and make donors and acceptors shallower. A carrier spreads over the cell if its mean weight on the outer half of the atoms is over 60% of that on all. A charge that is only such a carrier isn't counted, and a method that doesn't hold a charge has no value for its levels. A defect that is positive at mid-gap acts as a donor, and one that is negative as an acceptor, while a neutral one may still be a deep trap. There two charges are given where a level lies within 0.1 eV, and a neutral defect's spread carrier counts as given up. The screening length is 2π times the in-plane polarisability. One-electron levels are Kohn–Sham eigenvalues above that method's valence band, aligned by the far atoms with no charge correction. They're among the ten bands on either side of the last filled one, less those that spread over the cell. Without spin or spin–orbit coupling each holds two electrons. HSE06's solid reservoirs have r²SCAN+rVV10's cells, which are scaled to its own minimum unless they hold layers, chains or molecules. In a limit that is rich in one of the host's elements, the monolayer sets the other's, and no further compound is considered. A method in which the monolayer is unstable against its elements has no such limits. Heights count from the bent sheet, and nearest atoms are in Å from the defect's middle, with z along the normal. Moments are Hirshfeld's. A small v is a vacancy.", "notes": ["At the charge +2, r²SCAN+rVV10 didn't hold a further hole at the defect.", "In HSE06 the level to the charge -2 lies well inside the conduction band, and isn't listed."], "host_values": {"lattice_constants_Å": {"HSE06": [3.15], "r²SCAN+rVV10": [3.172], "rev-vdW-DF2": [3.17]}, "bonds_in_HSE06_Å": {"Mo–S": [2.39]}, "band_gap_eV": {"HSE06": 2.22, "screened hybrid": 2.75, "r²SCAN+rVV10": 1.77, "rev-vdW-DF2": 1.73, "r²SCAN+rVV10 with spin–orbit coupling": 1.73, "G₀W₀ from r²SCAN, on HSE06's structure": 2.49}, "valence_band_from_the_vacuum_eV": {"HSE06": -6.38, "screened hybrid": -6.66, "r²SCAN+rVV10": -6.16, "rev-vdW-DF2": -6.16, "r²SCAN+rVV10 with spin–orbit coupling": -6.12}, "static_screening_length_in_r²SCAN+rVV10_Å": 42.2, "formation_energy_eV_per_formula_unit": {"HSE06": -2.92, "r²SCAN+rVV10": -2.78, "rev-vdW-DF2": -2.68}}, "formation_energy_when_neutral_eV": {"from N₂ gas and α-S": {"HSE06": 4.18, "r²SCAN+rVV10": 3.96, "rev-vdW-DF2": 3.94}, "on the two limits": "They are lower bounds, since a guest's own compounds with the host's elements may form first, which can raise them by several eV.", "Mo-rich, with N from N₂ gas": {"HSE06": 1.26, "r²SCAN+rVV10": 1.19, "rev-vdW-DF2": 1.27}, "S-rich, with N from N₂ gas": {"HSE06": 4.18, "r²SCAN+rVV10": 3.96, "rev-vdW-DF2": 3.94}}, "energy_to_part_it_into_its_two_neutral_defects_eV": {"HSE06": 1.0, "r²SCAN+rVV10": 0.89, "rev-vdW-DF2": 0.72}, "charge_with_the_Fermi_level_at_mid_gap": {"HSE06": "0", "screened hybrid": "0", "r²SCAN+rVV10": "0", "rev-vdW-DF2": "0"}, "charges_stable_within_the_gap": {"HSE06": [1, 0, -1], "screened hybrid": [1, 0, -1]}, "charge_transition_levels": [{"transition": "(+1/0)", "from_the_vacuum_eV": {"HSE06": -5.64, "screened hybrid": -5.63, "r²SCAN+rVV10": -5.63, "rev-vdW-DF2": -5.61, "r²SCAN+rVV10 with spin–orbit coupling": -5.63}, "above_the_valence_band_eV": {"HSE06": 0.73, "screened hybrid": 1.02, "r²SCAN+rVV10": 0.53, "rev-vdW-DF2": 0.55, "r²SCAN+rVV10 with spin–orbit coupling": 0.49}, "below_the_conduction_band_eV": {"HSE06": 1.49, "screened hybrid": 1.73, "r²SCAN+rVV10": 1.24, "rev-vdW-DF2": 1.18, "r²SCAN+rVV10 with spin–orbit coupling": 1.24}}, {"transition": "(0/-1)", "from_the_vacuum_eV": {"HSE06": -4.75, "screened hybrid": -4.72, "r²SCAN+rVV10": -4.71, "rev-vdW-DF2": -4.64, "r²SCAN+rVV10 with spin–orbit coupling": -4.71}, "above_the_valence_band_eV": {"HSE06": 1.62, "screened hybrid": 1.94, "r²SCAN+rVV10": 1.45, "rev-vdW-DF2": 1.52, "r²SCAN+rVV10 with spin–orbit coupling": 1.41}, "below_the_conduction_band_eV": {"HSE06": 0.6, "screened hybrid": 0.81, "r²SCAN+rVV10": 0.32, "rev-vdW-DF2": 0.21, "r²SCAN+rVV10 with spin–orbit coupling": 0.32}}], "agreement_of_the_methods": "HSE06, r²SCAN+rVV10 and rev-vdW-DF2 agree on the sign of the formation energy from the elements, and span 0.24 eV, or 6% of the largest. HSE06, screened hybrid, r²SCAN+rVV10 and rev-vdW-DF2 agree on its charge at mid-gap. From the vacuum, the 4 functionals' (+1/0) levels span 0.03 eV, or 1% of HSE06's gap. From the vacuum, the 4 functionals' (0/-1) levels span 0.11 eV, or 5% of HSE06's gap.", "states": [{"charge": 1, "method": "HSE06", "net_spin_μB": 0, "structure": "One N lies 1.01 Å inwards from a site of S, with 3 Mo at 1.92 Å. A site of S is empty, and around it Mo–Mo is 3.18 Å, against 3.15 Å in the perfect sheet. The two sites are 3.10 Å apart, one above the other.", "Bader_charges_e": ["N -1.34"], "one_electron_levels_in_the_gap_eV": {"HSE06": ["1.50 (×2): empty, 67% on Mo, 30% on S"], "r²SCAN+rVV10 with spin–orbit coupling": ["0.94 (×2): empty", "0.97 (×2): empty", "1.65 (×2): empty"]}, "charge_correction_eV": 0.77, "nearest_atoms": ["N 0.00 0.00 0.53", "Mo 0.00 -1.84 -0.02", "Mo -1.59 0.92 -0.02", "Mo 1.59 0.92 -0.02", "S -1.59 2.68 1.55", "S -3.12 0.04 1.55", "S 1.53 -2.72 1.55", "S 3.12 0.04 1.55", "S 1.59 2.68 1.55", "S -1.53 -2.72 1.55", "S -1.58 2.70 -1.56", "S 1.55 -2.72 -1.56", "S 3.13 0.01 -1.56", "S 1.57 2.70 -1.56", "S -3.13 0.01 -1.56", "S -1.55 -2.72 -1.56", "Mo 3.11 -1.80 0.00", "Mo -3.11 -1.80 0.00", "Mo 0.00 3.59 0.00"]}, {"charge": 0, "method": "HSE06", "net_spin_μB": 1, "structure": "One N lies 0.97 Å inwards from a site of S, with 3 Mo at 1.92 Å. A site of S is empty, and around it Mo–Mo is 3.14 (×2) and 3.25 Å, against 3.15 Å in the perfect sheet. The two sites are 3.10 Å apart, one above the other.", "largest_moments_μB": ["Mo 0.52", "Mo 0.50", "Mo -0.10"], "Bader_charges_e": ["N -1.33"], "one_electron_levels_in_the_gap_eV": {"HSE06": ["0.69: up, filled, 65% on Mo, 32% on S", "1.69: up, empty, 69% on Mo, 28% on S", "0.10: down, filled, 67% on Mo, 30% on S", "1.86: down, empty, 68% on Mo, 29% on S", "2.12: down, empty, 70% on Mo, 28% on S"], "r²SCAN+rVV10 with spin–orbit coupling": ["0.06: filled", "0.76: filled", "1.17: empty", "1.30: empty", "1.54: empty"]}, "nearest_atoms": ["N 0.00 0.02 0.59", "Mo 1.63 0.88 0.04", "Mo -1.63 0.88 0.04", "Mo 0.00 -1.80 -0.02", "S 1.52 -2.72 1.54", "S -1.52 -2.72 1.54", "S -1.58 2.66 -1.53", "S 1.56 -2.71 -1.56", "S 1.58 2.66 -1.54", "S -1.56 -2.71 -1.56", "S 3.14 -0.02 -1.55", "S -3.14 -0.02 -1.55", "S 1.57 2.70 1.58", "S -1.57 2.70 1.58", "S 3.15 -0.01 1.58", "S -3.15 -0.01 1.59", "Mo 0.00 3.59 0.01", "Mo 3.13 -1.82 0.01", "Mo -3.13 -1.83 0.01"]}, {"charge": -1, "method": "HSE06", "net_spin_μB": 2, "structure": "One N lies 0.97 Å inwards from a site of S, with 3 Mo at 1.93 Å. A site of S is empty, and around it Mo–Mo is 3.20 Å, against 3.15 Å in the perfect sheet. The two sites are 3.10 Å apart, one above the other.", "largest_moments_μB": ["Mo 0.69", "Mo 0.69", "Mo 0.69", "Mo -0.11", "Mo -0.11", "Mo -0.11", "N -0.06"], "Bader_charges_e": ["N -1.32"], "one_electron_levels_in_the_gap_eV": {"HSE06": ["0.88 (×2): up, filled, 66% on Mo, 31% on S", "0.12: down, filled, 61% on Mo, 38% on S", "0.23 (×2): down, filled, 67% on Mo, 29% on S, 5% on N"], "r²SCAN+rVV10 with spin–orbit coupling": ["0.05: filled", "0.12 (×2): filled", "0.18: filled", "0.22: filled", "0.96: filled", "0.99: filled"]}, "charge_correction_eV": 0.75, "nearest_atoms": ["N 0.00 0.00 0.60", "Mo 0.00 -1.85 0.05", "Mo -1.60 0.92 0.05", "Mo 1.60 0.93 0.05", "S -1.57 2.69 -1.54", "S 1.55 -2.70 -1.54", "S 3.11 0.01 -1.54", "S -3.11 0.01 -1.54", "S -1.55 -2.70 -1.54", "S 1.57 2.69 -1.54", "S 3.15 0.00 1.58", "S -3.15 0.00 1.58", "S -1.57 2.73 1.58", "S 1.58 -2.72 1.58", "S 1.57 2.73 1.58", "S -1.58 -2.72 1.58", "Mo 3.14 -1.81 0.01", "Mo 0.00 3.62 0.01", "Mo -3.14 -1.81 0.01"], "next_states_found": [{"higher_by_eV": {"HSE06": 0.2}, "net_spin_μB": 0, "structure": "One N lies 0.95 Å inwards from a site of S, with 3 Mo at 1.92 (×2) and 1.97 Å. A site of S is empty, and around it Mo–Mo is 3.19 (×2) and 3.20 Å, against 3.15 Å in the perfect sheet. The two sites are 3.10 Å apart, one above the other. Its moments are opposed (a broken-symmetry state), so this isn't a true gap between multiplets."}, {"higher_by_eV": {"HSE06": 0.45}, "net_spin_μB": 0, "structure": "One N lies 0.92 Å inwards and 0.05 Å sideways from a site of S, with 3 Mo at 1.91 and 1.93 (×2) Å. A site of S is empty, and around it Mo–Mo is 2.98 and 3.24 (×2) Å, against 3.15 Å in the perfect sheet. The two sites are 3.10 Å apart, one above the other."}]}], "run_times": ["r²SCAN+rVV10 single point in our DFT code (48 atoms): 16 s on 4 vCPUs (AMD EPYC).", "r²SCAN+rVV10 rough relaxations of the search, up to eight in turn, in our DFT code, 20 runs (47 atoms): 40 to 1,353 s each on 4 vCPUs (AMD EPYC, Intel Xeon).", "relaxations with a learned potential, and not DFT (47 atoms): 2 s on one shared H100.", "relaxations with the learned potential PET-MAD, and not DFT (47 atoms): 109 s on 16 vCPUs (AMD EPYC).", "r²SCAN+rVV10 single point in our DFT code, 6 runs (107 to 108 atoms): 28 to 97 s each on 16 vCPUs (AMD EPYC, Intel Xeon).", "r²SCAN+rVV10 relaxation in our DFT code, 10 runs (107 atoms): 79 to 708 s each on 16 vCPUs (AMD EPYC, Intel Xeon).", "HSE06 single point in our DFT code (108 atoms): 13 s on one H200.", "HSE06 relaxation in our DFT code, 8 runs (107 atoms): 11 to 31 s each on one H200.", "HSE06 search for a lower electronic state in our DFT code, 4 runs (107 atoms): 34 to 42 s each on one H200.", "r²SCAN+rVV10 search for a lower electronic state in our DFT code, 4 runs (107 atoms): 209 to 291 s each on 16 vCPUs (AMD EPYC, Intel Xeon).", "screened hybrid single point in our DFT code (108 atoms): 24 s on one H200.", "screened hybrid single point with a search for a lower electronic state in our DFT code, 4 runs (107 atoms): 36 to 93 s each on one H200.", "rev-vdW-DF2 single point in our DFT code (108 atoms): 30 s on 16 vCPUs (AMD EPYC).", "rev-vdW-DF2 relaxation with a search for a lower electronic state in our DFT code, 4 runs (107 atoms): 56 to 226 s each on 16 vCPUs (AMD EPYC, Intel Xeon).", "r²SCAN+rVV10 spin–orbit single point in our DFT code (108 atoms): 11 s on one H200.", "r²SCAN+rVV10 spin–orbit single point with a search for a lower electronic state in our DFT code, 4 runs (107 atoms): 16 to 32 s each on one H200."]}